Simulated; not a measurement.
{"fragment": "CH3CH2CH2CH", "formula": "C4H8", "face": "Mo₃Si(110)", "about": "Part of a network of reactions for the thermal atomic layer deposition of Mo3Si on itself. The slab was cut from the crystal at rev-vdW-DF2's lattice (a = 4.891 Å), and is 6.7 Å thick, with its lowest 44% of atoms held and Si outermost. In rev-vdW-DF2 it had the lowest surface energy of 15 endings of 5 low-index faces that aren't polar, each in its smallest cell, at chemical potentials midway between those of the film's equilibria with its two neighbouring solids. In rev-vdW-DF2's tests of this slab with Cl, CO and an adatom, a finer k-mesh than the energies' moved an energy of adsorption by up to 0.008 eV (0.5%), a wider cell (where the site was the same) by 0.005 eV (0.3%), and more held layers by 0.05 eV (3.1%), where the percentages are of those energies' mean size.", "method": "Plane-wave PAW DFT. rev-vdW-DF2 made the structures and vibrations, from starts that learned potentials proposed, and r²SCAN+rVV10, optB88-vdW and RPBE are single points on those structures. optB88-vdW is close kin to rev-vdW-DF2, so their agreement shows little, and RPBE has no dispersion, so it binds large fragments too weakly. A star marks what is adsorbed. Each fragment is alone in its cell on a clean face, where a film that grows is crowded and rough. Energies are electronic, with no zero-point energy unless they say so. The slab is Mo48Si24, with its lowest 32 atoms held, in a cell of 1.35 nm² by 25 Å, with a dipole correction. Its k-mesh is 2×2 shifted for structures and 3×3 shifted for energies, which are extrapolated from a Gaussian smearing of 0.2 eV. Each energy had a search for lower electronic states. rev-vdW-DF2's also tested for a magnet, and the other methods have spin only where it found one. Free molecules and solids were relaxed in rev-vdW-DF2 too, in cells and meshes of their own, and each method has one cutoff for them and the slab. Atoms count as bonded within 1.22 times the sum of their covalent radii plus 0.1 Å, and hollows of different stacking aren't told apart. Wavenumbers are with the slab held still, so by the reduced mass the stretch of a bond to one of its atoms is too low, by up to about half where that atom is much the lighter.", "search": "The learned potential PET-MAD relaxed 112 starts, which were made by docking it at random sites. It then tried 64 changes to the lowest. Another learned potential relaxed 144 more starts. DFT relaxed 5 of the proposed structures.", "known_errors": ["Against 9 binding energies of H, O and small molecules on Ru, Rh and Ir, derived from measurements, the mean absolute error was 0.33 eV (29% of the mean size) in rev-vdW-DF2, 0.49 (43%) in r²SCAN+rVV10, 0.33 (29%) in optB88-vdW and 0.29 (25%) in RPBE. In rev-vdW-DF2, all of them were too strong. RPBE's error is mostly that of NH₃ and two alkanes, which it binds too weakly or not at all. In rev-vdW-DF2, 7 differences between them of over 0.2 eV (0.61 on average) were 25% off, and 100% had the right sign. So rev-vdW-DF2 missed our pass mark (0.2 eV and 25%, with differences under 50% off and 85% right in sign). Trends between faces are barely tested. No measured case had a halogen, a precursor or a large ligand, or was on Mo or a compound.", "A random 75 early fragments were searched again, about three times as hard and from another seed. In rev-vdW-DF2 that found a state over 0.1 eV lower (3% of a mean formation energy) in 6 of them, by at most 0.8 eV. The larger ones among them had had about 50 to 65 starts on PET-MAD, where later ones have 112."], "first_starts_that_became_something_else_on_PET-MAD": {"cyclo[CH(CH3)CH2CH2]*": 2, "CH3CH2CHCH2*": 2}, "formation_energy_eV": {"reaction": "4 CH4(g) → CH3CH2CH2CH* + 4 H2(g)", "rev-vdW-DF2": 2.59, "r²SCAN+rVV10": 2.95, "optB88-vdW": 2.55, "RPBE": 3.8, "range": "1.25 eV, 42% of their mean size (0.40 eV without RPBE)", "signs": "agree"}, "in_rev-vdW-DF2": {"bonded": "C to 1 Mo and 1 Si", "bonds_to_the_slab_Å": {"C1–Si(s)": [1.9], "C1–Mo(s)": [2.21]}, "own_bonds_Å": {"C1–C3": 1.52, "C3–C6": 1.54, "C6–C9": 1.53}, "bader_charge_e": -0.91, "bader_charges_e": {"C1": -0.94, "C3": 0.06, "C6": 0.06, "C9": 0.03}, "work_function_eV": {"clean": 4.7, "with_it": 4.6}, "d_band_centre_of_the_bonded_atoms_when_clean_eV": -0.28, "largest_move_of_a_slab_atom_Å": 0.13, "wavenumbers_cm-1": "46 63 115 138 188 234 296 347 407 558 748 752 835 856 963 1022 1056 1067 1159 1226 1251 1293 1321 1359 1403 1424 1444 1451 2867 2896 2912 2930 2939 2949 2989 3004", "poses_and_their_eV_above_it_on_the_structures_mesh": [["C to 1 Mo and 1 Si", 0.0], ["C to 2 Mo and 1 Si; H to 1 Mo", 0.03], ["C to 2 Mo and 1 Si; H to 1 Mo", 0.05]], "structure_Å": "C1 0.00 0.00 1.36; H2 0.28 1.02 1.66; C3 -0.38 -0.85 2.56; H4 -0.52 -1.90 2.25; H5 0.46 -0.86 3.29; C6 -1.64 -0.37 3.28; H7 -2.50 -0.46 2.60; H8 -1.84 -1.05 4.13; C9 -1.54 1.07 3.79; H10 -2.44 1.35 4.37; H11 -1.45 1.79 2.96; H12 -0.67 1.20 4.45; Mo(s) -1.14 0.21 -0.52; Si(s) 1.26 -0.66 0.10"}, "run_times": ["a search for a fragment's poses with the learned potential PET-MAD (84 atoms): 947 s on 16 vCPUs (Intel Xeon).", "relaxations with a learned potential, and not DFT (84 atoms): 22 s on one shared H100.", "rev-vdW-DF2 relaxation of a slab, 6 runs (72 to 84 atoms): 31 to 870 s each on 16 vCPUs (AMD EPYC, Intel Xeon).", "rev-vdW-DF2 single point on a slab, with a search for lower electronic states, 3 runs (72 to 84 atoms): 15 to 255 s each on 16 vCPUs (AMD EPYC).", "r²SCAN+rVV10 single point on a slab, with a search for lower electronic states, 2 runs (72 to 84 atoms): 108 to 250 s each on 16 vCPUs (AMD EPYC, Intel Xeon).", "optB88-vdW single point on a slab, with a search for lower electronic states, 2 runs (72 to 84 atoms): 43 to 47 s each on 16 vCPUs (AMD EPYC).", "RPBE single point on a slab, with a search for lower electronic states, 2 runs (72 to 84 atoms): 35 s each on 16 vCPUs (AMD EPYC).", "rev-vdW-DF2 force constants of an adsorbate by finite differences in the DFT code, 2 runs (84 atoms): 523 to 1,257 s each on 16 vCPUs (AMD EPYC, Intel Xeon)."]}